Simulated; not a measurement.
{"material": "amorphous Ga₀.₉Si₀.₁O₁.₅₅ on monolayer MoTe₂", "family": "amorphous insulators on monolayer channels", "design": {"channel": "MoTe2", "host": "Ga", "guest": "Si", "share": 0.1, "nitrogen": 0}, "what": "one periodic stack of amorphous Ga₀.₉Si₀.₁O₁.₅₅ and monolayer MoTe₂, with two interfaces", "formula": "Ga60Mo12H8O108Si7Te24", "method": "A stack is periodic, with one perfect trigonal prismatic sheet of 12 formula units between the two faces of a film of the insulator. The film was melted and quenched alone by the learned potential PET-MAD, with every mass set to 25 u, and four hydrogens on each face, which extra anions balance (two H₂O in an oxide). Restraints kept it within 21 Å, the anions apart, and each hydrogen on an anion near its face. That potential, with D3's dispersion, laid the sheet on the film and set the stack's height. Then r²SCAN+rVV10 relaxed its atoms for up to about eight steps at Γ, and r²SCAN at one other k-point lined up the sheet and the film's middle by the potentials at their atoms. The insulator's edges are medians over 6 cells of the glass alone, which PET-MAD quenched and r²SCAN relaxed. They are from PBE0 with 1/ε∞ of exact exchange, in one snapshot of PET-MAD's zero-point and 300 K vibrations. The sheet is cut from the 2H crystal, as r²SCAN+rVV10 relaxes that. Its edges are the free sheet's in HSE06, each moved as spin–orbit coupling moves r²SCAN's. The code is our DFT code, but for the crystal, the spin–orbit shifts and the glass's ε∞, which are VASP's.", "check_against_measurements": {"summary": "This method failed its check, against 20 barriers for holes by photoemission on MoS₂ and WS₂ of one or more layers. A change of insulator was 1.31 eV off (root mean square), where 0.5 was allowed and predicting no change gives 1.28. The values were 1.0 eV off, and the worst, one each of TiO₂ and ZnO, 2.5 eV. Three changes of channel on silica were 0.95 eV off, against 0.57. Six conduction edges by internal photoemission were from 0.4 eV too low to 1.4 eV too high. These figures are from before hydrogen was tethered to the anions in the melt. The channel's gap, which the barrier for electrons subtracts, is unchecked, as are the density, the permittivity and the bonds.", "properties": {}}, "caveats": ["The barriers rest on the dipoles of the film's faces, which the potential and the assumed amount of hydrogen set, and the standard errors leave that out. The potential feels no long-range field, and nothing keeps a film unpolarised. So a stack's barriers are for the film's middle, between faces whose own can differ by 2 eV. An insulator that is grown on a sheet may meet it quite differently, and its screening of the sheet's gap isn't included.", "A stack has a gap if r²SCAN gives it over 0.3 eV at its one k-point. The others are averaged in, and the mean is unsound if they are the majority.", "By our own rule, a cell is partly crystallised if its cations' strongest Bragg peak is over half a perfect crystal's. Glassy ones have 0.15 to 0.4 of it, and some lie between.", "The hybrid's gaps of these glasses can miss those of real films by about 2 eV either way. Silica's is 9.9 eV against a measured 8.9 (Afanas'ev and Stesmans, 2000).", "The quick quench leaves defects in some films, such as molecules of water, or silicon with under four anions."], "this_stack": {"electron_barrier_ev": -0.132, "hole_barrier_ev": 3.923, "r2scan_gap_at_one_k_point_ev": 0.97}, "mean_of_all_stacks": {"electron_barrier_ev": -0.039, "hole_barrier_ev": 3.83, "percent_with_a_gap": 93.75}, "partly_crystallised": false, "strongest_bragg_peak_of_the_cations": 0.212, "closest_pair_across_without_hydrogen": {"atoms": "Te–O", "angstrom": 2.76}, "hydrogens_on_no_anion": 0, "oxygens_with_two_or_more_hydrogens": 1, "silicons_with_under_four_anions": 0, "quench_ps": 15.3, "structure_from_learned_potential": {"lattice_angstrom": [[12.271, 0.0, 0.0], [-6.135, 10.627, 0.0], [0.0, 0.0, 27.399]], "sites_fractional": [["Mo", 0.17, 0.6973, 0.0622], ["Te", 0.8342, 0.3611, 0.9983], ["Te", 0.8391, 0.3658, 0.1293], ["Mo", 0.3359, 0.0283, 0.0623], ["Te", 0.002, 0.6956, 0.9966], ["Te", 0.0037, 0.6979, 0.128], ["Mo", 0.1696, 0.1971, 0.062], ["Te", 0.8336, 0.8635, 0.9968], ["Te", 0.8362, 0.8622, 0.1282], ["Mo", 0.3363, 0.5301, 0.0629], ["Te", 0.0013, 0.1958, 0.9972], ["Te", 0.0048, 0.1977, 0.1285], ["Mo", 0.5014, 0.8625, 0.0639], ["Te", 0.1701, 0.53, 0.997], ["Te", 0.1707, 0.5318, 0.1282], ["Mo", 0.5024, 0.3632, 0.0629], ["Te", 0.1692, 0.0289, 0.9963], ["Te", 0.1677, 0.0287, 0.1261], ["Mo", 0.6688, 0.6964, 0.0627], ["Te", 0.337, 0.3641, 0.9969], ["Te", 0.3356, 0.3631, 0.1281], ["Mo", 0.8364, 0.0302, 0.0637], ["Te", 0.5023, 0.6971, 0.9975], ["Te", 0.5023, 0.6955, 0.1289], ["Mo", 0.669, 0.1994, 0.0659], ["Te", 0.3379, 0.8627, 0.9966], ["Te", 0.3342, 0.8623, 0.1289], ["Mo", 0.836, 0.5302, 0.0629], ["Te", 0.5044, 0.1961, 0.9981], ["Te", 0.4982, 0.1955, 0.1294], ["Mo", 0.001, 0.8621, 0.0616], ["Te", 0.6691, 0.5302, 0.9968], ["Te", 0.6686, 0.5295, 0.1284], ["Mo", 0.0038, 0.364, 0.063], ["Te", 0.6683, 0.0336, 0.0009], ["Te", 0.6692, 0.0293, 0.1297], ["Ga", 0.6625, 0.3243, 0.373], ["Ga", 0.9512, 0.7401, 0.4692], ["O", 0.7849, 0.5723, 0.8302], ["O", 0.0654, 0.0993, 0.4785], ["Ga", 0.91, 0.2895, 0.7861], ["Ga", 0.2478, 0.3203, 0.2619], ["Si", 0.0229, 0.0706, 0.535], ["Ga", 0.2587, 0.8121, 0.4661], ["O", 0.8981, 0.1837, 0.3439], ["Ga", 0.1844, 0.1786, 0.6366], ["O", 0.9091, 0.5328, 0.6412], ["O", 0.5354, 0.9513, 0.7635], ["Ga", 0.4896, 0.417, 0.6081], ["O", 0.1574, 0.0689, 0.7493], ["Ga", 0.1683, 0.13, 0.3477], ["O", 0.4595, 0.802, 0.382], ["O", 0.3966, 0.2863, 0.4601], ["Ga", 0.4212, 0.5337, 0.3205], ["O", 0.9707, 0.5775, 0.329], ["O", 0.5059, 0.824, 0.5889], ["Ga", 0.5679, 0.3682, 0.5002], ["Si", 0.9715, 0.8578, 0.3012], ["Ga", 0.7299, 0.1322, 0.3489], ["O", 0.5898, 0.5925, 0.5929], ["Ga", 0.2938, 0.2508, 0.5194], ["O", 0.8012, 0.6907, 0.5018], ["Ga", 0.8841, 0.0247, 0.3376], ["O", 0.9839, 0.3035, 0.5396], ["O", 0.1869, 0.1726, 0.2275], ["O", 0.6417, 0.4582, 0.3416], ["Ga", 0.0384, 0.9299, 0.7091], ["Ga", 0.4498, 0.9537, 0.3784], ["O", 0.0347, 0.0158, 0.6492], ["O", 0.2432, 0.7107, 0.6152], ["O", 0.6055, 0.402, 0.6473], ["O", 0.4853, 0.1561, 0.7107], ["O", 0.1007, 0.4633, 0.39], ["Ga", 0.7435, 0.6213, 0.5646], ["O", 0.8262, 0.2992, 0.8469], ["O", 0.1679, 0.9591, 0.8654], ["O", 0.003, 0.8457, 0.7768], ["O", 0.3181, 0.3551, 0.6215], ["O", 0.5463, 0.5221, 0.4803], ["Ga", 0.4268, 0.0661, 0.5301], ["O", 0.7489, 0.1559, 0.7584], ["O", 0.2034, 0.7131, 0.4033], ["Si", 0.6907, 0.0069, 0.7762], ["O", 0.6454, 0.3421, 0.7736], ["Ga", 0.5072, 0.28, 0.8151], ["Ga", 0.7009, 0.6305, 0.3486], ["O", 0.1205, 0.4363, 0.6272], ["O", 0.4638, 0.0679, 0.5965], ["O", 0.3792, 0.9455, 0.3193], ["O", 0.7152, 0.9578, 0.3463], ["O", 0.1326, 0.2444, 0.6906], ["O", 0.2117, 0.0917, 0.4105], ["O", 0.0211, 0.4002, 0.2903], ["O", 0.1462, 0.1767, 0.5658], ["O", 0.8125, 0.3191, 0.5801], ["O", 0.9464, 0.3334, 0.7132], ["O", 0.8664, 0.8176, 0.6881], ["O", 0.2494, 0.8565, 0.7743], ["Ga", 0.9246, 0.6858, 0.6662], ["O", 0.2922, 0.1279, 0.6622], ["O", 0.8712, 0.3986, 0.4891], ["O", 0.9191, 0.4502, 0.7818], ["O", 0.4179, 0.7821, 0.8495], ["O", 0.7244, 0.7012, 0.7724], ["Ga", 0.6018, 0.3277, 0.7077], ["O", 0.7671, 0.963, 0.7418], ["Ga", 0.2828, 0.0074, 0.3053], ["Ga", 0.1817, 0.5331, 0.2678], ["O", 0.5254, 0.188, 0.4872], ["Ga", 0.749, 0.4039, 0.6159], ["O", 0.9336, 0.5981, 0.4343], ["O", 0.6054, 0.0931, 0.3895], ["Ga", 0.3125, 0.0001, 0.6341], ["O", 0.6446, 0.8948, 0.9233], ["Si", 0.406, 0.4196, 0.7686], ["Ga", 0.4978, 0.0157, 0.7102], ["O", 0.4171, 0.4077, 0.2812], ["Ga", 0.8513, 0.1792, 0.5748], ["O", 0.2384, 0.9942, 0.2371], ["Ga", 0.9012, 0.8832, 0.6159], ["O", 0.4911, 0.2301, 0.3784], ["Ga", 0.3024, 0.6406, 0.3878], ["O", 0.1107, 0.8028, 0.4935], ["Ga", 0.4552, 0.3317, 0.337], ["O", 0.9792, 0.8748, 0.4333], ["Ga", 0.9303, 0.4852, 0.714], ["O", 0.3481, 0.913, 0.6802], ["O", 0.1765, 0.898, 0.6011], ["O", 0.4496, 0.5619, 0.7563], ["O", 0.5803, 0.6722, 0.3202], ["O", 0.3624, 0.5753, 0.4341], ["O", 0.9933, 0.2049, 0.7925], ["O", 0.0104, 0.7971, 0.2554], ["Ga", 0.1698, 0.9407, 0.8008], ["O", 0.9278, 0.9596, 0.287], ["O", 0.2985, 0.5782, 0.3233], ["O", 0.2639, 0.3763, 0.4896], ["O", 0.8762, 0.7199, 0.6058], ["Ga", 0.6379, 0.5996, 0.8258], ["Ga", 0.8774, 0.4118, 0.3019], ["O", 0.1548, 0.268, 0.3233], ["O", 0.7264, 0.2701, 0.3151], ["Ga", 0.7767, 0.1915, 0.6887], ["O", 0.7437, 0.3238, 0.6809], ["Ga", 0.5645, 0.721, 0.6211], ["Ga", 0.0334, 0.3025, 0.6665], ["O", 0.6178, 0.3144, 0.8673], ["Si", 0.8252, 0.4477, 0.4453], ["Si", 0.0647, 0.0226, 0.4301], ["Ga", 0.2828, 0.4841, 0.6112], ["Ga", 0.3943, 0.141, 0.4357], ["Ga", 0.5614, 0.9911, 0.6053], ["O", 0.3426, 0.5808, 0.5565], ["O", 0.863, 0.7435, 0.3322], ["O", 0.1124, 0.9512, 0.3273], ["O", 0.6516, 0.8232, 0.4907], ["O", 0.2336, 0.4442, 0.2326], ["Ga", 0.1482, 0.922, 0.5411], ["Ga", 0.8686, 0.6858, 0.778], ["O", 0.8282, 0.3813, 0.394], ["Ga", 0.7767, 0.4146, 0.8197], ["O", 0.3335, 0.7207, 0.7373], ["O", 0.2766, 0.0767, 0.5169], ["Ga", 0.3388, 0.1609, 0.7304], ["O", 0.7382, 0.8467, 0.5989], ["Ga", 0.2775, 0.5345, 0.4948], ["Ga", 0.7332, 0.8086, 0.7239], ["Ga", 0.2112, 0.7662, 0.7082], ["O", 0.8574, 0.5918, 0.7238], ["Si", 0.933, 0.4018, 0.5414], ["O", 0.6003, 0.6813, 0.8689], ["Ga", 0.1195, 0.2105, 0.7589], ["O", 0.3524, 0.9673, 0.4282], ["Ga", 0.3335, 0.7417, 0.5597], ["Ga", 0.3766, 0.8198, 0.7933], ["Ga", 0.0542, 0.3335, 0.3462], ["O", 0.7031, 0.4573, 0.5555], ["O", 0.9981, 0.931, 0.5494], ["O", 0.6261, 0.0472, 0.6671], ["O", 0.3156, 0.1727, 0.3137], ["O", 0.0968, 0.5988, 0.6941], ["O", 0.8702, 0.503, 0.2465], ["O", 0.2642, 0.3319, 0.7849], ["Ga", 0.0872, 0.5771, 0.6216], ["O", 0.0842, 0.8123, 0.6886], ["Ga", 0.0445, 0.5799, 0.3881], ["O", 0.6893, 0.9711, 0.8318], ["O", 0.4395, 0.3411, 0.7275], ["O", 0.01, 0.0683, 0.3839], ["O", 0.6831, 0.4197, 0.4468], ["O", 0.4993, 0.4329, 0.8161], ["O", 0.6868, 0.0529, 0.5591], ["O", 0.8886, 0.0565, 0.5464], ["O", 0.2533, 0.6716, 0.497], ["O", 0.1597, 0.6587, 0.246], ["Ga", 0.0203, 0.6558, 0.2667], ["O", 0.4055, 0.4276, 0.3741], ["O", 0.4486, 0.3192, 0.5527], ["Ga", 0.4275, 0.658, 0.7122], ["O", 0.0258, 0.5421, 0.5578], ["O", 0.5928, 0.764, 0.6882], ["O", 0.4044, 0.5991, 0.6502], ["Ga", 0.6605, 0.6886, 0.4703], ["O", 0.8813, 0.1745, 0.6414], ["O", 0.6787, 0.7169, 0.403], ["Ga", 0.7121, 0.918, 0.5432], ["Ga", 0.5777, 0.8169, 0.8639], ["Ga", 0.6038, 0.7971, 0.3685], ["O", 0.3636, 0.8951, 0.5225], ["Ga", 0.3998, 0.4392, 0.4417], ["O", 0.3658, 0.1398, 0.7978], ["H", 0.1552, 0.9156, 0.2352], ["H", 0.8671, 0.4678, 0.2144], ["H", 0.2193, 0.0657, 0.232], ["H", 0.0998, 0.1405, 0.2193], ["H", 0.2469, 0.031, 0.8744], ["H", 0.7613, 0.2235, 0.8621], ["H", 0.6069, 0.3601, 0.8937], ["H", 0.7133, 0.9726, 0.911]]}, "structure_after_r2scan": {"lattice_angstrom": [[12.271, 0.0, 0.0], [-6.135, 10.627, 0.0], [0.0, 0.0, 27.399]], "sites_fractional": [["Mo", 0.1495, 0.7067, 0.0614], ["Te", 0.8153, 0.3701, 0.997], ["Te", 0.8186, 0.3734, 0.1282], ["Mo", 0.32, 0.0366, 0.0617], ["Te", 0.9825, 0.7032, 0.9949], ["Te", 0.9841, 0.7042, 0.128], ["Mo", 0.1496, 0.2073, 0.0615], ["Te", 0.816, 0.8709, 0.9957], ["Te", 0.816, 0.8698, 0.1281], ["Mo", 0.3184, 0.537, 0.0624], ["Te", 0.9819, 0.2036, 0.9956], ["Te", 0.9841, 0.2038, 0.1284], ["Mo", 0.4796, 0.8675, 0.0624], ["Te", 0.1496, 0.5367, 0.9972], ["Te", 0.15, 0.5384, 0.1267], ["Mo", 0.4801, 0.3678, 0.0621], ["Te", 0.1493, 0.0365, 0.997], ["Te", 0.1478, 0.0349, 0.1242], ["Mo", 0.6487, 0.7073, 0.0617], ["Te", 0.3168, 0.3715, 0.9956], ["Te", 0.3165, 0.3705, 0.1278], ["Mo", 0.8193, 0.0378, 0.0624], ["Te", 0.4811, 0.7036, 0.996], ["Te", 0.4825, 0.7035, 0.1286], ["Mo", 0.6483, 0.2098, 0.0645], ["Te", 0.3174, 0.8703, 0.9952], ["Te", 0.3154, 0.8696, 0.1281], ["Mo", 0.8197, 0.5389, 0.062], ["Te", 0.4842, 0.205, 0.9964], ["Te", 0.4792, 0.2038, 0.1295], ["Mo", 0.9786, 0.8653, 0.0614], ["Te", 0.6496, 0.5377, 0.9972], ["Te", 0.6495, 0.5382, 0.1265], ["Mo", 0.9813, 0.3679, 0.0624], ["Te", 0.6487, 0.0428, 0.0001], ["Te", 0.6491, 0.0372, 0.1274], ["Ga", 0.6683, 0.326, 0.3699], ["Ga", 0.9543, 0.7389, 0.4689], ["O", 0.7891, 0.5684, 0.8304], ["O", 0.0732, 0.0983, 0.479], ["Ga", 0.9127, 0.287, 0.7864], ["Ga", 0.2513, 0.3217, 0.2609], ["Si", 0.0275, 0.0692, 0.5352], ["Ga", 0.2611, 0.8094, 0.466], ["O", 0.9024, 0.184, 0.3449], ["Ga", 0.1884, 0.1769, 0.6371], ["O", 0.9133, 0.5297, 0.6427], ["O", 0.5407, 0.949, 0.763], ["Ga", 0.494, 0.4164, 0.6088], ["O", 0.1614, 0.0682, 0.7485], ["Ga", 0.1718, 0.1295, 0.3467], ["O", 0.4622, 0.8001, 0.3831], ["O", 0.4003, 0.2847, 0.4603], ["Ga", 0.4237, 0.5329, 0.3199], ["O", 0.9695, 0.5726, 0.3284], ["O", 0.511, 0.8224, 0.5885], ["Ga", 0.571, 0.3672, 0.5012], ["Si", 0.9731, 0.8572, 0.3013], ["Ga", 0.7347, 0.132, 0.3501], ["O", 0.5945, 0.5917, 0.5932], ["Ga", 0.2971, 0.2488, 0.5196], ["O", 0.8049, 0.6896, 0.5022], ["Ga", 0.8879, 0.0245, 0.3387], ["O", 0.9885, 0.3045, 0.5398], ["O", 0.1862, 0.1689, 0.2318], ["O", 0.6458, 0.4581, 0.3408], ["Ga", 0.0429, 0.9265, 0.7098], ["Ga", 0.4525, 0.9512, 0.3785], ["O", 0.0398, 0.0132, 0.6494], ["O", 0.2487, 0.7077, 0.615], ["O", 0.6089, 0.4019, 0.6486], ["O", 0.4886, 0.1526, 0.7113], ["O", 0.1031, 0.4641, 0.3896], ["Ga", 0.7478, 0.6196, 0.5649], ["O", 0.8301, 0.2937, 0.8466], ["O", 0.1625, 0.9512, 0.8655], ["O", 0.0114, 0.8446, 0.7768], ["O", 0.3224, 0.3541, 0.6222], ["O", 0.5471, 0.5216, 0.4815], ["Ga", 0.4303, 0.0637, 0.5296], ["O", 0.7534, 0.1537, 0.7577], ["O", 0.2052, 0.7118, 0.4035], ["Si", 0.6955, 0.0052, 0.7763], ["O", 0.6472, 0.3373, 0.7743], ["Ga", 0.5078, 0.2742, 0.816], ["Ga", 0.7038, 0.6301, 0.3484], ["O", 0.1247, 0.4353, 0.6276], ["O", 0.467, 0.0649, 0.596], ["O", 0.3802, 0.9435, 0.3201], ["O", 0.7189, 0.9574, 0.3482], ["O", 0.1362, 0.2426, 0.6904], ["O", 0.2175, 0.0908, 0.41], ["O", 0.0268, 0.3992, 0.2898], ["O", 0.1497, 0.1753, 0.5664], ["O", 0.8155, 0.3178, 0.5799], ["O", 0.9493, 0.3332, 0.7127], ["O", 0.8709, 0.8152, 0.6883], ["O", 0.2562, 0.8571, 0.774], ["Ga", 0.9287, 0.6839, 0.6668], ["O", 0.2966, 0.1257, 0.6616], ["O", 0.8782, 0.4007, 0.489], ["O", 0.9208, 0.4468, 0.7824], ["O", 0.4249, 0.782, 0.8491], ["O", 0.7305, 0.6974, 0.7724], ["Ga", 0.605, 0.3247, 0.7084], ["O", 0.7717, 0.9599, 0.7422], ["Ga", 0.2844, 0.005, 0.3041], ["Ga", 0.187, 0.5368, 0.2674], ["O", 0.5294, 0.1868, 0.4873], ["Ga", 0.7524, 0.4017, 0.6171], ["O", 0.9353, 0.5973, 0.4336], ["O", 0.6072, 0.091, 0.3892], ["Ga", 0.3156, 0.9974, 0.6337], ["O", 0.6458, 0.8937, 0.9243], ["Si", 0.4104, 0.417, 0.7692], ["Ga", 0.5019, 0.0128, 0.71], ["O", 0.4199, 0.4065, 0.2816], ["Ga", 0.8558, 0.1792, 0.5747], ["O", 0.2459, 0.997, 0.2358], ["Ga", 0.9052, 0.8808, 0.6169], ["O", 0.4982, 0.2333, 0.3786], ["Ga", 0.3037, 0.6384, 0.3879], ["O", 0.1139, 0.8017, 0.4934], ["Ga", 0.4577, 0.3306, 0.3364], ["O", 0.9835, 0.8747, 0.4336], ["Ga", 0.9382, 0.4867, 0.7155], ["O", 0.3525, 0.9108, 0.6796], ["O", 0.1804, 0.893, 0.6007], ["O", 0.4538, 0.5586, 0.7557], ["O", 0.5834, 0.6714, 0.3207], ["O", 0.3638, 0.5726, 0.4342], ["O", 0.9974, 0.2038, 0.7911], ["O", 0.0099, 0.796, 0.2556], ["Ga", 0.1799, 0.9444, 0.8014], ["O", 0.928, 0.9581, 0.288], ["O", 0.3021, 0.578, 0.3241], ["O", 0.2666, 0.3735, 0.4897], ["O", 0.8807, 0.7177, 0.6061], ["Ga", 0.6435, 0.5964, 0.8265], ["Ga", 0.8826, 0.4094, 0.2987], ["O", 0.1612, 0.2701, 0.3242], ["O", 0.7324, 0.269, 0.3148], ["Ga", 0.7803, 0.1892, 0.6885], ["O", 0.7422, 0.3168, 0.6797], ["Ga", 0.5696, 0.7202, 0.6213], ["Ga", 0.0372, 0.3014, 0.6669], ["O", 0.6214, 0.3075, 0.8662], ["Si", 0.8265, 0.4473, 0.4461], ["Si", 0.0713, 0.0225, 0.43], ["Ga", 0.2869, 0.4831, 0.6115], ["Ga", 0.4012, 0.1417, 0.4347], ["Ga", 0.5648, 0.9889, 0.6053], ["O", 0.3467, 0.5786, 0.5564], ["O", 0.8666, 0.7439, 0.3337], ["O", 0.1152, 0.9516, 0.3267], ["O", 0.6562, 0.8221, 0.4911], ["O", 0.2435, 0.4507, 0.2339], ["Ga", 0.1513, 0.9202, 0.5412], ["Ga", 0.8757, 0.6848, 0.7795], ["O", 0.8264, 0.3772, 0.3957], ["Ga", 0.778, 0.4092, 0.8212], ["O", 0.3394, 0.72, 0.7371], ["O", 0.2806, 0.0757, 0.5183], ["Ga", 0.3427, 0.1583, 0.7299], ["O", 0.7435, 0.8465, 0.599], ["Ga", 0.2816, 0.5323, 0.495], ["Ga", 0.738, 0.8054, 0.7248], ["Ga", 0.2169, 0.7661, 0.709], ["O", 0.8641, 0.5914, 0.7248], ["Si", 0.9367, 0.4023, 0.5417], ["O", 0.6049, 0.6819, 0.8668], ["Ga", 0.1242, 0.2079, 0.7589], ["O", 0.3569, 0.9668, 0.4287], ["Ga", 0.3379, 0.7397, 0.5594], ["Ga", 0.382, 0.8186, 0.7935], ["Ga", 0.0594, 0.3341, 0.346], ["O", 0.7064, 0.4552, 0.5569], ["O", 0.0017, 0.9294, 0.5498], ["O", 0.6299, 0.0442, 0.6667], ["O", 0.3206, 0.1709, 0.3141], ["O", 0.1037, 0.5985, 0.695], ["O", 0.8742, 0.5021, 0.2453], ["O", 0.2681, 0.3287, 0.7851], ["Ga", 0.092, 0.5762, 0.6224], ["O", 0.0895, 0.8104, 0.6882], ["Ga", 0.0458, 0.5794, 0.3871], ["O", 0.6949, 0.9725, 0.8321], ["O", 0.4426, 0.3374, 0.7279], ["O", 0.0148, 0.0681, 0.3845], ["O", 0.6873, 0.425, 0.4496], ["O", 0.5035, 0.4293, 0.8161], ["O", 0.6912, 0.0522, 0.5594], ["O", 0.8934, 0.0569, 0.5456], ["O", 0.2555, 0.6684, 0.497], ["O", 0.1656, 0.6651, 0.2505], ["Ga", 0.0202, 0.6558, 0.266], ["O", 0.4118, 0.4286, 0.3743], ["O", 0.4519, 0.3187, 0.5532], ["Ga", 0.4329, 0.6568, 0.7123], ["O", 0.0286, 0.5422, 0.559], ["O", 0.5985, 0.7614, 0.6884], ["O", 0.4087, 0.5988, 0.6501], ["Ga", 0.6634, 0.6866, 0.4705], ["O", 0.8858, 0.1734, 0.6412], ["O", 0.6816, 0.7149, 0.4036], ["Ga", 0.7172, 0.9179, 0.5433], ["Ga", 0.5845, 0.8188, 0.8651], ["Ga", 0.6067, 0.7956, 0.3688], ["O", 0.3673, 0.8925, 0.5221], ["Ga", 0.4032, 0.4374, 0.4416], ["O", 0.3656, 0.1337, 0.7975], ["H", 0.1654, 0.9186, 0.2307], ["H", 0.8628, 0.4695, 0.212], ["H", 0.2252, 0.0675, 0.2306], ["H", 0.1143, 0.1494, 0.2115], ["H", 0.2374, 0.0175, 0.8803], ["H", 0.7684, 0.2179, 0.8628], ["H", 0.608, 0.3267, 0.8991], ["H", 0.7156, 0.9737, 0.9143]]}, "definitions": "The barrier for holes is the channel's valence edge less the insulator's, and that for electrons is the insulator's conduction edge less the channel's. By our own rule, the glass's valence edge passes over one filled level for every 20 anions, which in oxides usually puts it 0.2 to 0.7 eV under the highest, and with nitrogen can put it further. Its conduction edge passes over up to as many empty levels that are spread over fewer than ten atoms.", "run_times": ["r²SCAN and HSE06 on the channel in our DFT code, 2 runs (3 to 12 atoms): 17 to 235 s each on 16 vCPUs (AMD EPYC, Intel Xeon).", "melt, quench and vibrations of the glass with PET-MAD, 6 runs (125 atoms): 2,671 to 3,158 s each on 4 vCPUs (AMD EPYC).", "r²SCAN relaxation of the glass in our DFT code, 6 runs (125 atoms): 157 to 601 s each on 16 vCPUs (AMD EPYC, Intel Xeon).", "levels of the glass in our DFT code, once with HSE06 and twice with dielectric-dependent PBE0, 6 runs (125 atoms): 372 to 672 s each on 16 vCPUs (AMD EPYC).", "melt and quench of the film with PET-MAD, 16 runs (183 atoms): 2,686 to 5,617 s each on 4 vCPUs (AMD EPYC).", "relaxation of the sheet on the film with PET-MAD and D3, 16 runs (219 atoms): 542 to 863 s each on 4 vCPUs (AMD EPYC).", "r²SCAN+rVV10 relaxation of the stack in our DFT code, 16 runs (219 atoms): 113 to 386 s each on 16 vCPUs (AMD EPYC, Intel Xeon)."]}